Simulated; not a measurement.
{"formula": "Rb2Ge3P3", "space_group": "C2/m", "property": "relaxed structure and formation energy", "method": {"name": "r²SCAN+rVV10", "program": "dft"}, "notes": ["A learned potential took the relaxation's first steps, and DFT finished it. No distortion of lower symmetry was looked for, except any that an order of spins or orbitals brings, so the crystal may be unstable against one.", "The hull is built from a list of measured and predicted phases of these elements, in the same method. Most of those were relaxed by a learned potential and then loosely by DFT, which in a few left the potential's cell as it was.", "A label such as Rb1 counts that element's sites, in the structure's order.", "The formation energy is relative to bcc Rb, diamond Ge and black P (measured enthalpies usually start from red P or else from white P, which lies higher).", "Our list of phases has no other structure of this formula, so none was compared.", "The gap in r²SCAN+rVV10 is typically 20 to 30% too narrow, by our tests."], "values": {"formation_energy_eV_per_atom": -0.376, "energy_above_hull_meV_per_atom": 0, "cohesive_energy_eV_per_atom": 3.44, "band_gap_eV": 1.49, "gap_is_direct": false, "least_direct_gap_eV": 1.69, "density_g_per_cm3": 3.72, "volume_Å3_per_atom": 26.89, "magnetic_order": "none", "dimensions_of_bonding": 3, "is_polar": false, "nearest_neighbours_Å": {"Ge–P": 2.32, "Rb–Ge": 3.39, "Rb–P": 3.42}, "neighbours": {"Rb1": "5 P (2 at 3.42, 2 at 3.47 and 1 at 3.56 Å)", "Rb2": "2 Ge at 3.39 and 3.56 Å, 5 P (2 at 3.47, 2 at 3.48 and 1 at 3.60 Å) and 2 Rb at 3.66 Å", "Ge1": "2 P at 2.38 Å, 1 Ge at 2.55 Å and 1 Rb at 3.39 Å", "Ge2": "2 P at 2.37 Å and 2 Ge at 2.49 and 2.55 Å", "Ge3": "4 P (2 at 2.32, 1 at 2.34 and 1 at 2.39 Å) [GeP₄ tetrahedron, angles 104 to 114°]", "P1": "2 Ge at 2.32 Å (104° apart) and 5 Rb (4 at 3.47 and 1 at 3.56 Å)", "P2": "3 Ge (2 at 2.37 and 1 at 2.39 Å) and 3 Rb (2 at 3.48 and 1 at 3.60 Å)", "P3": "3 Ge (1 at 2.34 and 2 at 2.38 Å) and 2 Rb at 3.42 Å"}, "lowest_mixture_of_other_formulas": [{"formula": "Rb2P3", "space_group": "Fmmm", "share_of_atoms": 0.625, "formation_energy_eV_per_atom": -0.567, "structure_is_from": "the Materials Project"}, {"formula": "Ge", "share_of_atoms": 0.375}], "energy_above_that_mixture_meV_per_atom": -22}, "structure": {"cell": {"a": 18.472, "b": 3.661, "c": 12.784, "beta": 95.56}, "sites": [["Rb", "4i", 0.138, 0, 0.0384], ["Rb", "4i", 0.1843, 0, 0.3761], ["Ge", "4i", 0.0169, 0, 0.2411], ["Ge", "4i", 0.0394, 0, 0.5847], ["Ge", "4i", 0.3422, 0, 0.2366], ["P", "4i", 0.2317, 0, 0.8082], ["P", "4i", 0.3798, 0, 0.4207], ["P", "4i", 0.4517, 0, 0.1593]], "relaxed_in": "r²SCAN+rVV10", "before_relaxation": {"source": "a guess, made by putting other elements into another crystal's structure, and relaxing or resizing it with learned potentials", "space_group": "C2/m", "cell": {"a": 18.732, "b": 3.675, "c": 12.867, "beta": 95.48}, "sites": [["Rb", "4i", 0.1376, 0, 0.0402], ["Rb", "4i", 0.1818, 0, 0.3749], ["Ge", "4i", 0.0147, 0, 0.2403], ["Ge", "4i", 0.0398, 0, 0.5849], ["Ge", "4i", 0.3421, 0, 0.239], ["P", "4i", 0.2302, 0, 0.8073], ["P", "4i", 0.3803, 0, 0.4217], ["P", "4i", 0.4496, 0, 0.1601]]}}, "notes_on_the_results": {"notes": ["Through their 2 P, Ge1 and Ge2 each share corners with 4 Ge (Ge–P–Ge 95 to 104°). Through its 4 P, Ge3 shares corners with 6 Ge (Ge–P–Ge 95 to 104°). That count leaves out Rb.", "The relaxed crystal is itself among the listed phases, one built by analogy with a form of Na₂Ge₃P₃.", "No moments survive from a start with parallel spins.", "The band gap is indirect, from a point near k = (1, 0.09, 0) to a point near k = (1, 0.38, 0). The least direct gap lies at the zone-boundary point k = (1, 0, 0). Here k is in the reciprocal axes of the conventional cell."], "on_the_method": {"known_error": "On compounds with a large volume per atom in our tests, it missed measured formation enthalpies by 0.06 eV per atom and volumes by 1.7% on average. Its competing phases and elements may have used any of our builds. Put on one zero, their energies agreed within 0.13 meV per atom in nine of ten, but about one magnetic run in fifty ended in another state."}}, "run_times": {"relaxation_and_ground_state": ["The learned potential PET-MAD, first guess at the structure, which DFT may not use (16 atoms): 10 s on 4 vCPUs (Intel Xeon).", "r²SCAN+rVV10 single point, 2 runs (16 atoms): 9 s (24 k-points, spin-polarised) and 9 s (120 k-points) on 16 vCPUs (AMD EPYC).", "r²SCAN+rVV10 relaxation (16 atoms, 24 k-points, 7 steps): 11 s on 16 vCPUs (AMD EPYC).", "r²SCAN+rVV10 single point with band energies, 4 runs (16 atoms, 40 k-points): from 7 s (bands at 15 k-points) to 11 s (bands at 63 k-points) on 16 vCPUs, summing to 34 s.", "Together these used 17 vCPU-minutes."]}}